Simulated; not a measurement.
{"formula": "TiCoRuSi", "space_group": "F-43m", "property": "orbital make-up of the electronic states", "method": {"name": "r²SCAN, with Löwdin's projections of the states", "program": "our DFT code", "known_error": "In our tests on 61 crystals, our DFT code and VASP agreed within 0.05 eV on a centre and 1 point on a share nine times in ten, but another choice of orbitals often changes a share by 10 to 60% of itself, and typically moves a centre by 0.1 eV, or by 0.3 for an early metal's d and 0.7 for a metal's p."}, "notes": ["Our DFT code projects the states on free atoms' orbitals, made orthogonal by Löwdin's method, and our own script averages over energy, so counts and shares are approximate.", "A shell's centre is the mean energy of the middle 80% of its filled states, over all its element's atoms, and its marks are the means around their 10% and 90% points. Its count includes its share of the bonds, so a formally empty shell has one too.", "Energies are from the Fermi level, and states are counted down to −12 eV, or −17 for Ti 3d and Si 3p. A shell may have gaps between its marks, so its centre is a mean and needn't be a level. Weight in a distant band can pull a mark far out, and the centre too.", "Densities of states are of both spins, and are converged to about 5%, except beside narrow peaks and in dips. Those at the Fermi level are averaged over about 0.1 eV, so beside a steep edge they take in its tail.", "The rest of the states lies in shells that aren't named, such as most elements' outer s, or in no orbital, as between the atoms. Most metals' empty p shells aren't projected on, so their neighbours' counts and shares take in part of that weight.", "The remaining notes are on the crystal's structure and ground state.", "r²SCAN puts the magnetic metals Cr, Fe and Co too low in energy beside many of their compounds, so one that has been made can seem unstable, most of all where that element is among its competing phases.", "r²SCAN can give a metal moments that are too large, or that the real one lacks, and can choose the wrong order."], "values": {"filled_shells": {"Ti 3d": {"electrons_per_atom": 2.9, "centre_eV": -2.94, "lower_mark_eV": -6.0, "upper_mark_eV": -1.1}, "Co 3d": {"electrons_per_atom": 7.9, "centre_eV": -2.55, "lower_mark_eV": -4.5, "upper_mark_eV": -1.2}, "Ru 4d": {"electrons_per_atom": 7.5, "centre_eV": -3.25, "lower_mark_eV": -5.7, "upper_mark_eV": -1.4}, "Si 3p": {"electrons_per_atom": 3.0, "centre_eV": -4.74, "lower_mark_eV": -6.6, "upper_mark_eV": -1.7}}, "states_at_the_fermi_level_per_eV_per_atom": 0.32, "mean_states_per_eV_per_atom_in_ranges_from_the_fermi_level": {"−1.5 to 0 eV": 0.5, "−0.3 to 0 eV": 0.31, "0 to 0.3 eV": 0.4, "0 to 1.5 eV": 0.7}, "shares_at_the_fermi_level_percent": {"Ti 3d": 30, "Co 3d": 26, "Ru 4d": 22, "Si 3p": 15, "the rest": 8}, "states_at_the_fermi_level_per_eV_per_atom_of_its_element": {"Ti 3d": 0.38, "Co 3d": 0.33, "Ru 4d": 0.28, "Si 3p": 0.19}}, "structure": {"cell": {"a": 5.862}, "sites": [["Ti", "4a", 0, 0, 0], ["Co", "4c", 0.25, 0.25, 0.25], ["Ru", "4d", 0.75, 0.75, 0.75], ["Si", "4b", 0.5, 0.5, 0.5]], "relaxed_in": "r²SCAN", "starting_structure": "a calculated one from the Open Quantum Materials Database"}, "ground_state": {"method": "r²SCAN", "program": "our DFT code", "energy_above_hull_meV_per_atom": 90, "magnetic_order": "antiferromagnetic"}, "notes_on_the_results": {"notes": ["Within 1.5 eV of the Fermi level the density of states, per eV and atom and averaged over about 0.1 eV, is highest (1.98) at +1.25 eV. Within 1.5 eV of the Fermi level it is lowest (0.083) at −0.90 eV."]}, "run_times": {"this_property": ["Our DFT code, r²SCAN single point with density of states (8 atoms, 486 k-points, 2,816-point k-mesh for the density of states, spin-polarised): 53 s on 16 vCPUs (AMD EPYC)."]}}